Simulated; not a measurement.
{"formula": "Li2GeVO5", "space_group": "P4/nmm", "property": "band gap and magnetic moments under pressure", "method": {"name": "r²SCAN+U (U = 1 eV on V), from cells of slightly less and more volume with the shape and atoms relaxed, at 0 K", "program": "dft", "known_error": "In our tests of r²SCAN on nine mostly stiff crystals without moments, the gap's dE/d ln V was on average 1.0 eV from the measured one and its dE/dP 7 meV per GPa, though a soft crystal's error per GPa can be many times that, and those tests say nothing of a magnet's slopes."}, "notes": ["The remaining notes are on the crystal's structure and ground state.", "r²SCAN+U can choose the wrong magnetic order, or give one to a crystal that really has none.", "A U can give moments to a compound with one d electron that really has none, as it does the metal SrVO₃, and VO₂, whose ions really pair."], "caution": "Some of these results are doubtful; see the notes after them.", "values": {"gap_slope_with_pressure_meV_per_GPa": -6.2, "gap_slope_with_log_volume_eV": 0.61, "least_direct_gap_slope_with_log_volume_eV": 0.37, "log_moment_slope_with_log_volume": 0.18, "hydrostatic_bulk_modulus_GPa": 98.2}, "structure": {"origin_choice": 2, "cell": {"a": 6.508, "c": 4.511}, "sites": [["Li", "4d", 0, 0, 0], ["Ge", "2b", 0.75, 0.25, 0.5], ["V", "2c", 0.25, 0.25, 0.4046], ["O", "2c", 0.25, 0.25, 0.7672], ["O", "8i", 0.25, 0.5356, 0.2655]], "relaxed_in": "r²SCAN+U (U = 1 eV on V)", "starting_structure": "a calculated one from the Materials Project"}, "ground_state": {"method": "r²SCAN+U", "program": "dft", "energy_above_hull_meV_per_atom": 3, "band_gap_eV": 2.07, "magnetic_order": "antiferromagnetic", "kind_of_order_is_decided_in_this_method": false}, "notes_on_the_results": {"notes": ["With 2% less and more volume (steps of 0.02 in ln V), and the shape and atoms relaxed, in the same magnetic order, the pressure changes by +2.06 and −1.87 GPa, which is a bulk modulus of 98.2 GPa. Each 1% of volume changes a by 0.18% and c by 0.65%.", "The r²SCAN+U gap changes by −13 meV when squeezed and by +11 meV when stretched, so dE/d ln V is 0.61 eV and dE/dP is −6.2 meV per GPa.", "The least direct gap changes by −8 meV when squeezed and by +7 meV when stretched, so its dE/d ln V is 0.37 eV and its dE/dP is −3.8 meV per GPa.", "The integral of the spin density's size, which is 0.14 μB per atom, changes by −0.36% when squeezed and by +0.35% when stretched, so d ln m/d ln V is 0.18.", "A slope of under 1 eV in the volume is within the method's error, so even its sign is unsure.", "The remaining notes are on the crystal's structure and ground state.", "The magnetic order is undecided, since the lowest states are too close to rank with confidence.", "The gap depends on the order: in r²SCAN+U and on the same k-points, another state, with a net moment of 1.0 μB per formula unit, has a gap that is 0.28 eV narrower."]}, "run_times": {"this_property": ["r²SCAN+U relaxation in a fixed cell, 6 runs (36 atoms, 108 k-points, spin-polarised): from 30 s (2 steps) to 71 s (5 steps) on 16 vCPUs (AMD EPYC), summing to 4.7 min.", "r²SCAN+U single point with band energies, 3 runs (36 atoms, 108 k-points, bands at 51 k-points, spin-polarised): 30 to 31 s each on 16 vCPUs (AMD EPYC), summing to 92 s.", "Together these used 99 vCPU-minutes."]}}